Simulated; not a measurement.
{"formula": "RaFeBr4", "space_group": "I4_122", "property": "effective masses", "method": {"name": "r²SCAN+U+rVV10 without spin–orbit coupling or phonons, as the bare bands' conductivity masses, averaged over each edge's carriers at 300 K", "program": "The DFT code and BoltzTraP2 26.3.1"}, "notes": ["A carrier's mass is the harmonic mean over directions.", "The distance to the next band is the least at one k-point, among the states within 0.1 eV of the edge.", "Spin–orbit coupling on its heavy atoms can change the masses markedly.", "The moments are held in their order, which a real crystal may have lost at 300 K. Another order, even of nearly the same energy, can halve or double a heavy mass.", "Values are capped at 50 mₑ. A heavier mass is only rough, and the interpolation's noise can make it far too light.", "These masses can depend strongly on the U, and with the same U two codes differed by a quarter in one of our tests. Real carriers in such a crystal may hop as small polarons, which are left out.", "Coordinates of k are in the reciprocal axes of the conventional cell.", "The remaining notes are on the crystal's structure and ground state.", "Nearly all the compounds of Ra from which the hull is built are copies of like elements' compounds, so a missing competing phase is likelier than usual.", "In our tests on five chlorides and bromides, the gap in r²SCAN with a U was up to 1.5 eV too narrow.", "r²SCAN+U+rVV10 can choose the wrong magnetic order, or give one to a crystal that really has none.", "With a U, an order of the d orbitals can distort a crystal far more than it really does."], "caution": "Some of these results are doubtful; see the notes after them.", "structure": {"cell": {"a": 10.365, "c": 8.754}, "sites": [["Ra", "4a", 0, 0, 0], ["Fe", "4b", 0, 0, 0.5], ["Br", "16g", 0.006, 0.1841, 0.3244]], "relaxed_in": "r²SCAN+U+rVV10 (U = 2.5 eV on Fe)", "starting_structure": "a guess, made by putting other elements into a known structure and scaling its cell"}, "values": {"electron_mass_mₑ": 44, "electron_masses_by_direction_mₑ": {"in the ab plane": 38, "along c": "over 50"}, "electron_density_of_states_mass_mₑ": 12, "effective_density_of_conduction_states_at_300_K_per_cm3": 9.9e+20, "conduction_bottom_at": "Γ", "distance_to_the_next_conduction_band_of_its_spin_eV": 0.23, "hole_mass_mₑ": 10, "hole_masses_by_direction_mₑ": {"in the ab plane": 25, "along c": 4.6}, "hole_density_of_states_mass_mₑ": 9.1, "effective_density_of_valence_states_at_300_K_per_cm3": 6.8e+20, "valence_top_at": "near k = (0.48, 0.48, 0.45)", "distance_to_the_next_valence_band_of_its_spin_eV": 0.77}, "ground_state": {"method": "r²SCAN+U+rVV10", "program": "dft", "energy_above_hull_meV_per_atom": 91, "magnetic_order": "antiferromagnetic"}, "notes_on_the_results": {"notes": ["Electrons, whose edge lies at Γ: 38.3 mₑ in the ab plane and 60 along c, with a harmonic mean of 43.6. Their density-of-states mass, with all bands and valleys, is 11.6 mₑ. At the edge's own wavevector, the next band of its spin lies 0.38 eV higher. Among the states within 0.1 eV of the edge, that vertical distance falls to about 0.23 eV.", "The remaining notes are on the crystal's structure and ground state.", "The crystal's relaxation began in space group I4_1/amd with 12 atoms in the primitive cell, and didn't keep that symmetry."], "on_the_method": {"known_error": "We have no test on magnets or on bands as narrow as its electrons' and holes', whose masses depend strongly on the functional and the U, and whose real carriers often hop as small polarons."}}, "run_times": {"this_property": ["r²SCAN+U+rVV10 single point with band energies, 5 runs (12 atoms, 5×5×5 k-mesh, spin-polarised): from 95 s (bands at 1 k-point) to 7.2 min (bands at 320 k-points) on 16 vCPUs (Intel Xeon), summing to 19 min.", "BoltzTraP2, band interpolation and Boltzmann transport (12 atoms, 8 bands, 100 irreducible k-points): 6 s on 4 vCPUs (AMD EPYC).", "Together these used 5.1 vCPU-hours."]}}